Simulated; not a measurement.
{"formula": "ZrO2", "space_group": "C2/m", "property": "refractive index and optical absorption", "method": {"name": "r²SCAN by independent particles, moved to HSE06's gap, without excitons, local fields, phonons or spin–orbit coupling", "program": "dft", "known_error": "In our tests on 54 crystals with direct gaps over 1.2 eV, it missed the refractive index measured below the gap by 3% on average, while Abbe numbers were about a quarter too high, and absorption near the edge was often only half the measured."}, "notes": ["Coordinates of k are in the reciprocal axes of the conventional cell.", "The remaining notes are on the crystal's structure and ground state.", "The gap in r²SCAN is typically 20 to 30% too narrow, by our tests."], "structure": {"cell": {"a": 6.146, "b": 8.927, "c": 5.739, "beta": 121.58}, "sites": [["Zr", "2a", 0, 0, 0], ["Zr", "4h", 0, 0.1827, 0.5], ["O", "4i", 0.1734, 0, 0.7692], ["O", "8j", 0.2039, 0.1705, 0.2866]], "relaxed_in": "r²SCAN", "starting_structure": "a calculated one from the Alexandria database"}, "values": {"refractive_index_at_long_wavelengths": 1.93, "electronic_permittivity": 3.73, "refractive_index_at_589_nm": 1.97, "refractive_index_at_589_nm_by_polarisation": {"perpendicular to the bc plane": 1.92, "along c": 1.98, "along b": 2.0}, "birefringence_at_long_wavelengths": 0.071, "birefringence_at_589_nm": 0.076, "abbe_number": 39, "onset_of_direct_absorption_at_1_per_μm_eV": 6.11, "onset_above_band_gap_eV": 0.44, "onset_of_direct_absorption_at_10_per_μm_eV": 6.3, "direct_absorption_at_589_nm_per_μm": 0, "efficiency_of_an_ideal_solar_cell_0.5_μm_thick_by_direct_absorption_percent": 0.0}, "measured": ["Measured on ZrO2 (tetragonal, P42/nmc): electronic permittivity 4.9 (average over directions).", "Measured on ZrO2 (phase not stated): electronic permittivity 4.8 (from refractive index squared).", "Measured on ZrO2 (phase not stated): electronic permittivity 4.84.", "Measured on ZrO2 (phase not stated): refractive index 2.19.", "Measured on ZrO2 (phase not stated): refractive index 2.2 (at 633 nm).", "Measured on ZrO2 (phase not stated): refractive index 2.2 (average index).", "Measured on ZrO2 (phase not stated): refractive index 2.13.", "Measured on ZrO2 (phase not stated): refractive index 2.05 (at 525 nm, approximate, for 500-550 nm).", "Measured on ZrO2 (phase not stated): refractive index 2.1 (at 633 nm).", "Measured on ZrO2 (baddeleyite, P21/c): size of the birefringence 0.07 (single crystal, at 589 nm).", "Measured on ZrO2 (baddeleyite, P21/c): size of the birefringence 0.07 (greatest minus least index).", "Measured on ZrO2 (phase not stated): size of the birefringence 0.07."], "ground_state": {"method": "r²SCAN", "program": "dft", "energy_above_hull_meV_per_atom": 128, "magnetic_order": "none"}, "notes_on_the_results": {"notes": ["Every transition is moved up by 1.10 eV, which makes the least direct gap 6.10 eV, as in HSE06. The band gap in HSE06 is 5.67 eV, and without phonons nothing is absorbed between the two.", "The transition across r²SCAN's least direct gap, at the zone-boundary point k = (0, 1, 0), is weak: its Kane energy 2|p|²/m is 0.77 eV, as a mean over polarisations. That is summed over the 2 transitions within about 0.03 eV of the lowest. The first transition at that point whose mean Kane energy is 1 eV or more lies 0.11 eV higher.", "Some polarisation reaches 1 per μm at 6.10 eV, and at 6.22 eV all of them do, a spread of 0.12 eV. The first polarisation lies at 50° from a and the last along b, 90° apart.", "Up to 13 eV, the mean ε₂, smoothed by 0.1 eV, has peaks of 6.8 at 7.7 eV and 5.4 at 11.2 eV.", "The onsets share the error of HSE06's gap. In our tests on crystals other than halides to which it gave 4 to 6 eV, HSE06 missed 14 measured band gaps by 0.4 eV on average, nearly always too narrow, and 28 edges of absorption by as much, either way.", "The remaining notes are on the crystal's structure and ground state.", "The crystal lies 128 meV per atom above another structure of this formula, a measured one (COD 2300296) in space group P2_1/c."]}, "run_times": {"this_property": ["HSE06 single point with band energies (9 atoms, 45 k-points, bands at 6 k-points): 7 s on 16 vCPUs (AMD EPYC).", "r²SCAN single point with independent-particle optics (9 atoms, 5×5×5 k-mesh, 80 bands, k·p interpolation between the k-points): 63 s on 4 vCPUs (Intel Xeon).", "r²SCAN single point with independent-particle optics (9 atoms, 5×5×5 k-mesh, 1 k-point for the optics, 34 empty bands): 19 s on 4 vCPUs (Intel Xeon).", "Together these used 7.3 vCPU-minutes."]}}